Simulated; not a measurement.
{"formula": "BaCaGe", "space_group": "Pnma", "property": "refractive index and optical absorption", "method": {"name": "r²SCAN by independent particles, moved to HSE06's gap, without excitons, local fields, phonons or spin–orbit coupling", "program": "dft", "known_error": "In our tests on 54 crystals with direct gaps over 1.2 eV, it missed the refractive index measured below the gap by 3% on average, while Abbe numbers were about a quarter too high, and absorption near the edge was often only half the measured."}, "caution": "The crystal's structure or ground state is in some doubt; see the notes after the results.", "values": {"refractive_index_at_long_wavelengths": 3.71, "electronic_permittivity": 13.8, "refractive_index_at_589_nm": 3.9, "refractive_index_at_589_nm_by_polarisation": {"along a": 4.27, "along b": 3.51, "along c": 3.9}, "birefringence_at_long_wavelengths": 0.097, "birefringence_at_589_nm": 0.762, "abbe_number": null, "onset_of_direct_absorption_at_1_per_μm_eV": 0.7, "onset_above_band_gap_eV": 0.03, "onset_of_direct_absorption_at_10_per_μm_eV": 1.34, "direct_absorption_at_589_nm_per_μm": 41, "efficiency_of_an_ideal_solar_cell_0.5_μm_thick_by_direct_absorption_percent": 21.5}, "structure": {"cell": {"a": 8.601, "b": 5.092, "c": 9.135}, "sites": [["Ba", "4c", 0.0276, 0.25, 0.1765], ["Ca", "4c", 0.1419, 0.25, 0.5759], ["Ge", "4c", 0.2827, 0.25, 0.8931]], "relaxed_in": "r²SCAN", "starting_structure": "a calculated one from the Materials Project"}, "ground_state": {"method": "r²SCAN", "program": "dft", "energy_above_hull_meV_per_atom": 0, "magnetic_order": "none"}, "notes_on_the_results": {"notes": ["Every transition is moved up by 0.20 eV, which makes the least direct gap 0.67 eV, as in HSE06. That is also its band gap.", "The transition across r²SCAN's least direct gap, at Γ, is weak: its Kane energy 2|p|²/m is 0.91 eV, as a mean over polarisations (0.00 along a, 2.7 along b and 0.00 along c). The first transition at that point whose mean Kane energy is 1 eV or more lies 1.23 eV higher.", "Some polarisation reaches 1 per μm at 0.67 eV, and at 1.08 eV all of them do, a spread of 0.41 eV. By axis, it is first reached at 0.86 eV along a, 0.67 eV along b and 1.08 eV along c.", "Up to 8 eV, the mean ε₂, smoothed, has a peak of 17 at 2.6 eV.", "Light of 589 nm lies above the direct gap, so the index there is the real part of a complex one, which we haven't tested and which can change fast with the wavelength. The mean index doesn't rise from 656 nm to 486, where it is 4.09 and 3.68, so it has no Abbe number.", "Sunlight (AM1.5G) offers 61.1 mA/cm² above the band gap of 0.67 eV, of which a film 500 nm thick on a mirror, with no reflection at its front, absorbs 59.1. With only the radiative loss of a perfect absorber with that gap, a film's efficiency would be 21.5%.", "The onsets share the error of HSE06's gap. In our tests on 27 semiconductors to which it gave under 1 eV, HSE06 missed the measured gap by 0.2 eV on average.", "The remaining notes are on the crystal's structure and ground state.", "In r²SCAN, a gap as narrow as this crystal's is often half the real one, or less."]}, "run_times": {"this_property": ["HSE06 single point with band energies (12 atoms, 54 k-points, bands at 1 k-point): 87 s on 32 vCPUs (AMD EPYC).", "r²SCAN single point with independent-particle optics, 2 runs (12 atoms, 90 k-points): 28 s (1 k-point for the optics, 57 empty bands) and 8.3 min (109 empty bands) on 4 vCPUs.", "Together these used 82 vCPU-minutes."]}}